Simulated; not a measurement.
{"formula": "YAlO3", "space_group": "Pnma", "property": "point defect", "of": {"defect": "Si on Al's site"}, "method": {"name": "DD-RSH-CAM supercell at one k-point, with the atoms relaxed from where r²SCAN left them after a search in PBEsol, and corrected for its size, with r²SCAN's changes of energy in a larger supercell of 200 atoms", "program": "VASP 6.6.1, with our DFT code for the band gap and the permittivities, and pydefect 0.10.1 for the correction", "known_error": "Seventeen donors' levels were 0.19 eV from measured ones on average, but the six deeper than 0.1 eV were 0.4 off and the worst 1.7; those tests had no larger supercell and no relaxation in the hybrid."}, "notes": ["Charges from +1 to −3 were calculated, in a supercell of 80 atoms whose images lie 10.4 Å apart. There, at one mean-value k-point, away from Γ, VASP relaxed 26 defect structures with PBEsol, and then, with r²SCAN, the best at each charge that the defect held. A relaxation stops, often at its first step in the second functional, once it is predicted to gain under 4 meV more in the first or 8 meV in the second, and that gain is counted. One that runs out of steps may have up to 50 meV left. The size correction (after Kumagai and Oba) uses a static permittivity of 16.2 to 17.6 by axis.", "Only the nearest neighbours are listed, so longer bonds may be left out.", "In our tests on nine oxides of Zn, Cd or main-group metals, DD-RSH-CAM's gap was always wider than the measured one, by 0.7 eV on average. So this gap may be too wide, and levels may lie nearer one edge or both than is given.", "The remaining notes are on the crystal's structure and ground state.", "The gap in r²SCAN is typically 20 to 30% too narrow, by our tests."], "values": {"host_band_gap_eV": 8.94, "stable_charges": [1, -3], "transition_levels": [{"charges": "+1/-3", "above_valence_band_eV": 7.44, "below_conduction_band_eV": 1.5}]}, "structure": {"cell": {"a": 5.326, "b": 7.378, "c": 5.18}, "sites": [["Y", "4c", 0.0528, 0.25, 0.4879], ["Al", "4a", 0, 0, 0], ["O", "4c", 0.4783, 0.25, 0.584], ["O", "8d", 0.2066, 0.5443, 0.7063]], "relaxed_in": "r²SCAN", "starting_structure": "a calculated one from the Materials Project"}, "ground_state": {"method": "r²SCAN", "program": "our DFT code", "energy_above_hull_meV_per_atom": 0, "magnetic_order": "none"}, "notes_on_the_results": {"notes": ["VASP then relaxed the perfect cell and six of the defect's structures in DD-RSH-CAM, on the same lattice. The perfect cell's atoms moved by up to 0.02 Å, which gained 0.07 eV, and the defect's structures were given the same moves beforehand. The valence-band top is the perfect cell's highest level, moved by r²SCAN's step from its k-point to the true top. The gap of 8.94 eV is DD-RSH-CAM's by our DFT code on r²SCAN's structure, plus the 0.09 eV by which relaxing widened it at the cell's k-point. DD-RSH-CAM's share of exact exchange falls from 100% at short range to 26% at long range, which is the inverse of the crystal's electronic permittivity, and is half way between at 0.3 Å.", "With r²SCAN, VASP also relaxed the states that are stable or nearly so in a larger supercell, of 200 atoms whose images lie 13.8 Å apart, and corrected them likewise. That changed their energies by −0.02 eV at +1, −0.01 eV at 0, −0.15 eV at −1, −0.19 eV at −2 and −0.33 eV at −3. DD-RSH-CAM wasn't run in that cell, and its energies at those charges are given the same changes.", "As the Fermi level rises through the gap, the defect's charge goes from +1 to −3. (+1/−3) lies 7.44 eV above the valence-band top and 1.50 eV below the conduction-band bottom. It takes more than one electron at once (negative U), and there the charge 0 lies 0.77 eV higher, −1 lies 0.22 eV higher and −2 lies 0.38 eV higher.", "Counting from the valence-band top, the study from r²SCAN's energies, in HSE06's gap of 7.4 eV, has (+1/−3) at 6.57 eV. That puts (+1/−3) 0.79 eV below HSE06's conduction-band bottom.", "At a charge of +1, it has 6 O at 1.80 to 1.83 Å, where Al had 6 O at 1.91 Å. At a charge of −3, it has 3 O at 1.79 to 2.02 Å, where Al had 6 O at 1.91 Å (of which 3 O are now 2.88 to 3.10 Å away), and lies 1.2 Å off the site, and one O atom has moved 0.8 Å away from the defect's site.", "At a charge of −1 it can rearrange, but the best such structure that was found misses being stable by 0.22 eV where it comes nearest: it has 3 O at 1.75 Å, where Al had 6 O at 1.91 Å (of which 3 O are now 2.42 to 2.46 Å away), and lies 0.3 Å off the site.", "The defect's own relaxation in DD-RSH-CAM gained 0.03 eV at +1, 0.03 eV at 0, 0.09 eV at −1, 0.07 eV at −2 and 0.07 eV at −3.", "The following capture's numbers are only for information, and aren't settled, since one of its two states isn't counted as stable. At a charge of −3 the defect can capture a hole from the valence-band top, which frees 7.06 eV. The atoms then move, by 2.5 amu^½ Å in mass-weighted distance, and give 1.22 eV to phonons, so the emission peaks at 5.85 eV. Of that relaxation, 0.44 eV is the correction for the cell's size, mostly for the ions' polarisation beyond it. The motion and its forces are only those within the cell. By the forces that set off that motion, the phonons' mean energy is 63 meV, and so the Huang–Rhys factor is 19. That makes the band 0.65 eV wide at half its height in the cold, and 0.71 eV at 300 K. The two states' parabolas cross 7.0 eV up, which is the classical barrier to capture without light. Any error in DD-RSH-CAM's gap passes into these energies. This capture is at the level (−2/−3), 7.06 eV above the valence-band top and 1.87 eV below the conduction-band bottom. That isn't among the levels above, since the state at a charge of −2 misses being stable by 0.38 eV where it comes nearest. In that state, with one unpaired electron and 62% of the atoms' spin on one Y and one Si, it has 3 O at 1.76 to 1.90 Å, where Al had 6 O at 1.91 Å (of which 3 O are now 2.77 to 2.92 Å away), and lies 1.0 Å off the site."]}, "run_times": {"this_property": ["Our DFT code, r²SCAN DFPT permittivity and Born charges with their ground state (20 atoms, 54 k-points, further k-points of its own for the field's response): 7 s on 16 vCPUs (AMD EPYC).", "Our DFT code, RPA@r²SCAN dielectric matrix at one q-point with its ground state (20 atoms, 4 k-points, 849 empty bands, 150 eV screening cutoff): 30 s on 16 vCPUs (Intel Xeon).", "Our DFT code, DD-RSH-CAM single point (20 atoms, 24 k-points): 16 s on 16 vCPUs (AMD EPYC).", "Our DFT code, DD-RSH-CAM's screened stand-in single point with band energies (20 atoms, 24 k-points, bands at 6 k-points): 65 s on 16 vCPUs (AMD EPYC).", "Our DFT code, r²SCAN single point (20 atoms, 54 k-points): 7 s on 4 vCPUs (Intel Xeon 6975P-C).", "Our DFT code, HSE06 single point with band energies (20 atoms, 24 k-points, bands at 6 k-points): 25 s on 16 vCPUs (Intel Xeon 6975P-C).", "Our DFT code, r²SCAN single point with band energies (20 atoms, 96 k-points, bands at 4 k-points): 18 s on 4 vCPUs (Intel Xeon Platinum 8488C).", "Our DFT code, r²SCAN DFPT Γ-point phonons, permittivity and Born charges with their ground state (20 atoms, 54 k-points, further k-points of its own for the field's response): 4 s on one H100 GPU.", "pydefect, finite-size charge corrections, 46 runs: 1 to 4 s each on 4 vCPUs, summing to 1.8 min.", "Its runs, timed or not, include those on the perfect crystal, and the semilocal search for the defect's structures."]}}